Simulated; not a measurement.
{"material": "amorphous SiO₂/largely crystalline HfO₂ with an oxide layer of Ce", "family": "dipole layers between amorphous silica and largely crystalline hafnia", "design": {"dopant": "Ce", "codopant": null, "share": 50}, "added_cations_1e14_per_cm2": {"Ce": 7.26}, "method": "Learned potentials made this structure. NEP89 quenched the two films, and PET-MAD relaxed them, and then, with every mass set to 25 u, melted the middle of the stack at 5000 K, held it at 3200 K for 4.5 ps, cooled it to 1400 K in 9 ps and then to 100 K, and relaxed it. r²SCAN at 500 eV (PAW, Γ point, dipole correction) then relaxed it for up to 12 steps, towards 0.12 eV/Å. Atoms tagged 0 stayed where the potentials put them, and those tagged 2 moved as one body. The undoped stacks' and crystalline oxides' values were calculated beforehand in the DFT code, with the same PAW files. A threshold shift is the vacuum step of a blank, which is the same stack with a layer of HfO₂, less this stack's.", "check_against_measurements": "This method missed its check: for six elements, differences between mean shifts were 0.32 V off, where 0.25 was allowed and predicting no change gives 0.44. That supports a large change's direction, and not its size. The other quantities are unchecked. No measured shift was compared for Ce.", "limits": "There is no silicon channel, gate metal or fixed charge, and the layer was put at the interface by hand. The potentials have no explicit long-range electrostatics. PET-MAD's energies favour large dipoles more than r²SCAN's do, so it probably exaggerates differences between layers. The slab's free faces can set its gap. The melt's height is fixed by an assumed volume for each oxide, which the added thickness mostly repeats.", "note": "This is one small glass. Its step scatters from glass to glass by 0.6 to 1.2 V, depending on the layer, so only the mean of many is a prediction. A state's shares are as the DFT code divides it among the atoms, and another division would give other shares.", "zero_of_the_shifts": "The blank only adds HfO₂ to HfO₂, which should shift nothing, yet its vacuum step lies 0.26 ± 0.05 V from that of the stack with no layer, for an unknown cause. So the zero of these shifts is unsure by about that much, and those from the blank were mostly more negative than the measured ones.", "threshold_shift_of_all_cells_V": {"mean": -0.481, "standard_error": 0.057, "cells": 124, "mean_from_the_stack_with_no_layer": -0.22}, "r2SCAN": {"vacuum_step_hafnia_less_silica_eV": -1.111, "slab_gap_eV": 1.323, "highest_filled_state_shares": {"Si": 0.0, "O": 0.95, "Hf": 0.05, "Ce": 0.0}, "lowest_empty_state_shares": {"Si": 0.0, "O": 0.03, "Hf": 0.0, "Ce": 0.97}, "threshold_shift_V": -0.282, "largest_force_left_eV_per_angstrom": 0.26, "dopants": {"Ce": {"effective_coordination_number": 5.01, "oxygen_bond_angstrom": 2.223, "share_of_its_oxygens_on_Si": 0.38, "share_of_its_oxygens_on_Hf": 0.52}}, "Si_O_Si_bridges": 42, "oxygens_on_one_Si": 12, "O_O_bonds": 0}, "structure_from_the_learned_potentials": {"cell_angstrom": [10.5, 10.5, 29.0], "elements": "Si O O O O O O O O O Si Si O Si O O O O O Si O O Si Si Si O O Si O O O O O Si Si Si Si O O O Si O Si O O Si O Si O O O O O O O Si Si O O Si O Si Si O O Si O O O O O Si Hf Hf O Hf Hf O O O Hf O Hf O O O O O O O O O O O Hf Hf O O O O O O O O O O O Hf O O O Hf O Hf Hf O Hf O O Hf O Hf Hf O O Hf O O Hf O O Hf Hf O Hf O O O Hf O Hf O O Hf O O Ce O O O O Ce O O Ce O O Ce O O O Ce Ce O Ce O Ce O", "tags": "010010000000111110100001100110100011110101010110101010110010011000011110111212122212222222211122112221121221121212111212122211122111212111121221111111111111111111111111", "positions_angstrom": [[1.001, 0.464, 6.068], [0.652, 9.156, 9.814], [0.733, 9.462, 5.442], [10.414, 1.648, 5.727], [9.528, 6.837, 14.781], [9.079, 9.995, 8.405], [3.467, 5.588, 7.28], [7.79, 6.24, 5.08], [2.524, 7.428, 5.455], [0.857, 7.606, 7.393], [3.625, 1.691, 6.532], [9.263, 5.832, 5.663], [8.851, 1.568, 12.191], [0.582, 6.297, 14.966], [4.294, 0.192, 13.156], [7.828, 2.345, 9.967], [7.144, 6.57, 11.512], [1.061, 4.887, 7.63], [6.35, 1.067, 11.842], [0.24, 6.236, 8.023], [2.949, 3.075, 7.018], [9.174, 3.035, 7.76], [0.988, 7.881, 5.791], [6.515, 5.687, 10.249], [4.202, 3.549, 10.328], [4.939, 6.402, 5.132], [7.831, 2.153, 5.702], [10.28, 1.059, 11.693], [0.154, 6.263, 9.592], [4.55, 7.909, 7.212], [4.965, 2.378, 9.509], [6.599, 3.22, 7.76], [0.977, 0.293, 7.674], [2.572, 4.368, 7.893], [7.499, 2.204, 11.565], [0.058, 10.398, 8.96], [0.378, 6.022, 11.17], [7.613, 9.004, 10.276], [10.41, 6.859, 5.07], [5.571, 8.845, 11.85], [3.802, 6.824, 6.247], [5.255, 4.755, 10.619], [9.294, 2.764, 6.136], [7.679, 4.865, 9.452], [5.089, 1.95, 5.864], [7.088, 8.257, 11.645], [2.96, 4.113, 9.418], [7.906, 3.385, 8.737], [10.43, 7.471, 11.782], [3.947, 0.714, 7.765], [10.446, 9.749, 15.324], [9.305, 6.053, 7.287], [10.481, 1.105, 10.071], [6.349, 5.993, 7.242], [3.582, 3.029, 11.691], [5.133, 10.446, 11.812], [7.565, 9.588, 8.736], [6.233, 4.165, 5.305], [1.923, 5.768, 11.604], [6.339, 5.727, 5.635], [6.504, 0.295, 8.51], [5.0, 0.834, 9.008], [0.712, 8.846, 11.414], [2.498, 0.951, 5.62], [7.126, 8.416, 7.717], [6.422, 2.822, 6.173], [9.533, 4.225, 5.41], [9.957, 4.816, 11.7], [5.786, 6.952, 9.485], [0.911, 1.798, 12.559], [4.487, 0.011, 10.303], [5.906, 7.376, 7.947], [2.003, 2.662, 19.742], [8.922, 2.786, 19.711], [7.426, 8.152, 16.612], [8.949, 6.941, 23.501], [5.418, 8.329, 19.836], [1.945, 8.195, 21.917], [7.066, 1.692, 19.429], [1.949, 0.221, 22.111], [3.698, 9.608, 22.4], [5.448, 8.196, 21.919], [0.263, 5.176, 18.248], [0.201, 5.791, 23.924], [3.698, 2.984, 23.872], [8.948, 5.469, 22.115], [0.198, 8.231, 23.873], [5.446, 2.945, 21.915], [7.194, 2.983, 23.871], [7.198, 8.234, 23.876], [3.699, 0.544, 23.925], [2.237, 8.839, 11.91], [3.966, 6.973, 19.638], [7.249, 3.637, 12.248], [3.698, 4.356, 22.4], [0.198, 9.606, 22.403], [5.006, 7.104, 14.008], [5.429, 4.396, 18.36], [0.199, 2.983, 23.87], [7.197, 0.544, 23.93], [1.949, 2.946, 21.915], [7.193, 9.414, 20.263], [9.082, 9.395, 18.308], [3.699, 5.794, 23.928], [3.381, 5.138, 13.807], [8.947, 8.196, 21.919], [5.45, 0.22, 22.111], [0.246, 0.094, 18.709], [8.522, 3.507, 14.751], [5.447, 5.47, 22.112], [3.676, 9.45, 20.328], [7.198, 9.606, 22.405], [0.218, 9.088, 20.248], [1.95, 6.941, 23.499], [5.536, 3.002, 19.758], [9.332, 6.549, 18.656], [9.086, 2.331, 16.21], [8.947, 0.219, 22.116], [5.176, 9.416, 18.193], [5.449, 1.691, 23.499], [9.066, 3.9, 17.796], [8.948, 1.692, 23.5], [5.448, 6.941, 23.501], [7.196, 5.795, 23.925], [0.46, 4.886, 14.139], [3.588, 0.287, 17.966], [1.775, 1.338, 18.18], [0.199, 0.544, 23.926], [1.949, 1.693, 23.498], [2.041, 3.986, 18.207], [1.638, 6.372, 19.122], [2.14, 8.136, 19.818], [7.197, 4.357, 22.4], [0.178, 1.487, 20.159], [0.199, 4.357, 22.4], [3.65, 4.125, 20.292], [7.326, 4.045, 20.307], [1.941, 9.348, 18.267], [8.764, 8.103, 19.767], [1.951, 5.471, 22.108], [3.566, 5.335, 18.52], [3.694, 8.235, 23.87], [8.947, 2.945, 21.916], [4.925, 5.413, 15.084], [1.702, 7.305, 14.385], [10.419, 10.016, 12.223], [8.589, 8.871, 15.007], [5.271, 1.285, 17.195], [5.335, 3.416, 14.964], [2.81, 2.279, 14.406], [0.337, 1.933, 15.603], [3.304, 7.247, 12.911], [6.947, 5.616, 15.472], [0.118, 4.067, 20.122], [1.98, 3.751, 12.938], [7.779, 0.76, 15.864], [4.219, 6.042, 16.782], [1.509, 0.511, 14.577], [7.893, 8.61, 12.981], [0.773, 5.895, 16.51], [9.224, 1.4, 18.086], [7.104, 0.087, 17.856], [8.556, 4.987, 13.424], [3.233, 0.187, 15.972], [4.855, 1.508, 14.928], [6.924, 7.052, 19.342], [7.291, 5.98, 17.463], [3.883, 1.706, 19.515]]}, "structure_after_r2SCAN": {"cell_angstrom": [10.5, 10.5, 29.0], "elements": "Si O O O O O O O O O Si Si O Si O O O O O Si O O Si Si Si O O Si O O O O O Si Si Si Si O O O Si O Si O O Si O Si O O O O O O O Si Si O O Si O Si Si O O Si O O O O O Si Hf Hf O Hf Hf O O O Hf O Hf O O O O O O O O O O O Hf Hf O O O O O O O O O O O Hf O O O Hf O Hf Hf O Hf O O Hf O Hf Hf O O Hf O O Hf O O Hf Hf O Hf O O O Hf O Hf O O Hf O O Ce O O O O Ce O O Ce O O Ce O O O Ce Ce O Ce O Ce O", "tags": "010010000000111110100001100110100011110101010110101010110010011000011110111212122212222222211122112221121221121212111212122211122111212111121221111111111111111111111111", "positions_angstrom": [[1.001, 0.464, 6.068], [0.699, 9.168, 9.834], [0.733, 9.462, 5.442], [10.414, 1.648, 5.727], [9.74, 6.809, 15.12], [9.079, 9.995, 8.405], [3.467, 5.588, 7.28], [7.79, 6.24, 5.08], [2.524, 7.428, 5.455], [0.857, 7.606, 7.393], [3.625, 1.691, 6.532], [9.263, 5.832, 5.663], [9.026, 1.697, 12.214], [0.77, 6.17, 14.951], [4.35, 0.196, 13.077], [7.84, 2.368, 9.998], [7.144, 6.537, 11.494], [1.061, 4.887, 7.63], [6.511, 0.945, 11.862], [0.24, 6.236, 8.023], [2.949, 3.075, 7.018], [9.174, 3.035, 7.76], [0.988, 7.881, 5.791], [6.521, 5.681, 10.219], [4.223, 3.535, 10.314], [4.939, 6.402, 5.132], [7.831, 2.153, 5.702], [10.402, 1.079, 11.657], [0.176, 6.306, 9.596], [4.55, 7.909, 7.212], [4.989, 2.364, 9.503], [6.599, 3.22, 7.76], [0.977, 0.293, 7.674], [2.572, 4.368, 7.893], [7.589, 2.164, 11.592], [0.063, 10.382, 8.95], [0.363, 5.993, 11.17], [7.658, 8.97, 10.255], [10.41, 6.859, 5.07], [5.66, 8.817, 11.846], [3.802, 6.824, 6.247], [5.292, 4.73, 10.619], [9.294, 2.764, 6.136], [7.69, 4.871, 9.432], [5.089, 1.95, 5.864], [7.156, 8.209, 11.616], [2.99, 4.114, 9.412], [7.906, 3.385, 8.737], [10.543, 7.473, 11.829], [3.947, 0.714, 7.765], [11.082, 9.737, 15.228], [9.305, 6.053, 7.287], [10.464, 1.1, 10.033], [6.349, 5.993, 7.242], [3.649, 3.016, 11.689], [5.215, 10.4, 11.774], [7.565, 9.588, 8.736], [6.233, 4.165, 5.305], [1.886, 5.62, 11.588], [6.339, 5.727, 5.635], [6.504, 0.295, 8.51], [5.008, 0.831, 8.993], [0.764, 8.874, 11.434], [2.498, 0.951, 5.62], [7.126, 8.416, 7.717], [6.422, 2.822, 6.173], [9.533, 4.225, 5.41], [9.77, 4.9, 11.618], [5.77, 6.946, 9.482], [1.206, 1.689, 12.338], [4.549, -0.023, 10.289], [5.906, 7.376, 7.947], [2.671, 2.416, 19.588], [9.582, 2.528, 19.537], [7.978, 8.426, 16.267], [9.632, 6.661, 23.359], [6.088, 8.135, 19.667], [2.629, 7.915, 21.775], [7.721, 1.491, 19.126], [2.632, -0.06, 21.97], [4.381, 9.327, 22.258], [6.131, 7.915, 21.777], [0.931, 4.932, 18.196], [0.885, 5.511, 23.783], [4.381, 2.704, 23.73], [9.632, 5.188, 21.973], [0.882, 7.951, 23.732], [6.13, 2.664, 21.773], [7.878, 2.703, 23.729], [7.881, 7.953, 23.734], [4.383, 0.264, 23.783], [2.24, 8.996, 12.053], [4.655, 6.751, 19.555], [7.221, 3.481, 12.436], [4.382, 4.076, 22.258], [0.882, 9.326, 22.261], [4.902, 7.268, 13.967], [5.996, 4.184, 18.181], [0.882, 2.702, 23.728], [7.881, 0.264, 23.788], [2.632, 2.666, 21.774], [7.866, 9.15, 20.145], [9.72, 9.164, 18.154], [4.382, 5.513, 23.786], [3.558, 5.102, 13.75], [9.631, 7.915, 21.777], [6.134, -0.06, 21.969], [0.903, -0.145, 18.513], [8.739, 3.758, 15.169], [6.13, 5.19, 21.97], [4.364, 9.218, 20.193], [7.881, 9.326, 22.263], [0.889, 8.85, 20.078], [2.633, 6.66, 23.357], [6.209, 2.823, 19.584], [10.002, 6.364, 18.47], [9.717, 2.251, 16.045], [9.631, -0.061, 21.974], [5.814, 9.277, 18.052], [6.132, 1.411, 23.357], [9.836, 3.629, 17.755], [9.631, 1.411, 23.358], [6.131, 6.661, 23.359], [7.88, 5.514, 23.783], [0.434, 4.936, 13.928], [4.22, 0.097, 17.74], [2.405, 1.136, 17.992], [0.882, 0.263, 23.784], [2.633, 1.412, 23.357], [2.692, 3.767, 18.095], [2.287, 6.174, 19.006], [2.827, 7.927, 19.678], [7.88, 4.077, 22.258], [0.813, 1.226, 19.97], [0.883, 4.076, 22.258], [4.312, 3.841, 20.175], [7.993, 3.773, 20.166], [2.636, 9.141, 18.109], [9.446, 7.901, 19.618], [2.634, 5.19, 21.967], [4.223, 5.116, 18.454], [4.378, 7.954, 23.729], [9.631, 2.665, 21.775], [5.095, 5.541, 15.011], [1.782, 7.236, 14.307], [10.358, 10.016, 12.204], [9.212, 9.076, 14.612], [5.908, 1.051, 16.848], [5.607, 3.564, 15.054], [3.283, 2.265, 14.333], [0.787, 2.039, 15.007], [3.319, 7.135, 12.757], [7.114, 5.922, 15.088], [0.806, 3.818, 20.025], [2.118, 3.639, 13.075], [8.48, 0.665, 15.563], [4.417, 6.02, 16.719], [2.152, 0.367, 14.277], [8.048, 8.514, 12.905], [1.221, 5.508, 16.334], [9.918, 1.15, 17.804], [7.753, -0.129, 17.579], [8.591, 4.914, 13.46], [3.748, 0.13, 15.756], [5.321, 1.628, 14.784], [7.584, 7.025, 18.796], [8.222, 6.242, 16.868], [4.564, 1.487, 19.257]]}, "run_times": ["melt and quench of 2 cells with the learned potential PET-MAD, 64 runs (168 atoms): 2,114 to 5,692 s each on 4 vCPUs (AMD EPYC, Intel Xeon).", "r²SCAN relaxation, 128 runs (168 atoms): 595 to 18,327 s each on 16 vCPUs (AMD EPYC, Intel Xeon).", "HSE06 single point, 4 runs (168 atoms): 548 to 1,435 s each on 16 vCPUs (AMD EPYC, Intel Xeon)."]}